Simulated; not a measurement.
{"material": "6 layers of BN, stacked as Ab Bc Ab Ca Ab Bc", "series": ["6 layers of BN: the stacking changes"], "method": "Plane-wave PAW DFT in VASP, with static nuclei and a dipole correction, for a free-standing stack. It's relaxed in r²SCAN+rVV10 at 550 eV and 15×15 k-points, and again in each of rev-vdW-DF2, optB86b-vdW and LDA, on that method's own lattice. The lattice is the lone layer's. HSE06-D3(BJ) gives single points on the r²SCAN+rVV10 structures, at 450 eV and 9×9 k-points. Levels are generalised Kohn–Sham ones, on the mesh and the lines of symmetry, or for HSE06 on its mesh and at the main method's edges and valleys. Spin–orbit coupling is left out unless it's named, and starts with spin were tried in r²SCAN+rVV10. Each layer's type of structure is assumed, and it may never have been made in that form. The stacking is chosen, and keeps its threefold symmetry. It needn't be the lowest. The FFT grids are set by hand, so that compared runs share them, and VASP warns wherever one is under its accurate size.", "definitions": "A stacking's letters are its planes' sites from the bottom, with capitals for the anions and a space between layers. Two layers are parallel if the sites run the same way from the first plane of each to its second. The binding energy is against the layers alone on the same lattice, per area of one interface, and a spacing is between the facing planes of atoms. The potential's step is the electrostatic potential in the vacuum above less that below, and so is positive where the dipole points up. An electron's vacuum level is that much higher below than above. The polarisation is the dipole per area, which is ε₀ times the step. The moved electrons are those that cross the middle of a gap as the layers are put together.", "known_errors": ["Against measurements, r²SCAN+rVV10's mean absolute error, as a share of their mean, is 16% for the steps of BN's and four dichalcogenides' parallel stacks of 2 to 6 layers (chiefly Wang et al., arXiv:2108.07659, and Cao et al., arXiv:2407.20303; 14 values, mostly too low; 18% in changes between like cases, with 13 of 16 the right way; mark met); 0.3% for hexagonal layers' lattice constants, against their bulk crystals' (11 values, mostly too high; 2.2% in changes between like cases, with 53 of 53 the right way; mark met); 1.6% for the distances between layers' middles, against their bulk crystals' (13 values, mostly too high; 3.4% in changes between like cases, with 67 of 67 the right way; mark met). The marks are our own, and were set beforehand.", "r²SCAN+rVV10's steps are 10% off measured ones in bilayers and 20% in thicker stacks, for BN and dichalcogenides. It puts MoS₂'s above those of WS₂, MoSe₂ and WSe₂, where the one study of all four puts it lowest.", "The LDA has no long-range dispersion. Its binding energies in an early sample of bilayers differ from r²SCAN+rVV10's by 34% (144 cases, mostly below, and 50% at worst).", "Band edges and gaps weren't checked against measurements. These methods' gaps, HSE06's included, are usually under a free layer's quasiparticle gap."], "layers": [{"layer": "BN", "structure": "a flat honeycomb", "r²SCAN+rVV10": {"own_lattice_constant_A": 2.498, "strain_percent": 0.0, "size_of_its_own_step_V": 0.0}}], "each_layer_against_the_one_below": ["parallel", "parallel", "parallel", "parallel", "parallel"], "lattice_constant_A": {"r²SCAN+rVV10": 2.498, "rev-vdW-DF2": 2.509, "optB86b-vdW": 2.51, "LDA": 2.489}, "binding_energy_meV_per_A2": {"r²SCAN+rVV10": 21.71, "LDA": 10.28}, "spacings_from_the_bottom_A": {"r²SCAN+rVV10": [3.276, 3.263, 3.258, 3.261, 3.277], "rev-vdW-DF2": [3.272, 3.261, 3.257, 3.258, 3.272], "optB86b-vdW": [3.258, 3.249, 3.246, 3.247, 3.258], "LDA": [3.227, 3.232, 3.229, 3.229, 3.228]}, "potential's_step_mV": {"r²SCAN+rVV10": 114.6, "rev-vdW-DF2": 133.1, "optB86b-vdW": 138.8, "LDA": 151.3, "HSE06-D3(BJ)": 108.6}, "methods_agree_on_its_sign": "yes", "polarisation_pC_per_m": {"r²SCAN+rVV10": 1.015, "rev-vdW-DF2": 1.178, "optB86b-vdW": 1.229, "LDA": 1.34, "HSE06-D3(BJ)": 0.962}, "rise_of_the_mean_potential_at_the_atoms_from_each_layer_to_the_next_mV": {"r²SCAN+rVV10": [139.2, -118.2, -121.6, 118.6, 93.9], "rev-vdW-DF2": [157.1, -134.0, -136.7, 134.8, 108.0], "rev-vdW-DF2 with spin–orbit coupling": [157.1, -133.9, -136.7, 134.8, 108.0], "optB86b-vdW": [156.9, -138.6, -140.9, 139.5, 117.8], "LDA": [157.5, -141.6, -142.8, 142.8, 131.3], "HSE06": [130.7, -113.3, -115.1, 112.8, 91.1]}, "electrons_moved_up_across_each_gap_1e12_per_cm2": {"r²SCAN+rVV10": [-3.3, 3.23, 3.28, -3.25, -2.95]}, "gap_eV": {"r²SCAN+rVV10": 4.788, "rev-vdW-DF2": 4.163, "rev-vdW-DF2 with spin–orbit coupling": 4.163, "optB86b-vdW": 4.173, "LDA": 4.039, "HSE06": 5.534}, "valence_and_conduction_edges_against_the_vacuum_above_eV": {"r²SCAN+rVV10": [-5.9, -1.111], "rev-vdW-DF2": [-5.814, -1.651], "rev-vdW-DF2 with spin–orbit coupling": [-5.814, -1.651], "optB86b-vdW": [-5.772, -1.6], "LDA": [-5.886, -1.847], "HSE06": [-6.444, -0.91]}, "their_places": {"r²SCAN+rVV10": ["0.98 of the way from Γ to K, with 0%, 0%, 3%, 94%, 3% and 0% on the layers from the bottom", "M, with 5%, 34%, 23%, 18%, 12% and 8% on the layers from the bottom"], "rev-vdW-DF2 with spin–orbit coupling": ["K, with 0%, 0%, 0%, 100%, 0% and 0% on the layers from the bottom", "M, with 5%, 36%, 22%, 17%, 12% and 9% on the layers from the bottom"], "HSE06": ["0.98 of the way from Γ to K, with 0%, 0%, 3%, 93%, 4% and 0% on the layers from the bottom", "M, with 5%, 31%, 22%, 19%, 14% and 9% on the layers from the bottom"]}, "r²SCAN+rVV10_structure": {"cell_A": [[2.1632, -1.2489, 0.0], [2.1632, 1.2489, 0.0], [0.0, 0.0, 30.0]], "fractional_positions": {"N": "0.0000 0.0000 0.2277; 0.3333 0.3333 0.3370; 0.0000 0.0000 0.4457; 0.6667 0.6667 0.5543; 0.0000 0.0000 0.6630; 0.3333 0.3333 0.7723", "B": "0.3333 0.3333 0.2278; 0.6667 0.6667 0.3370; 0.3333 0.3333 0.4457; 0.0000 0.0000 0.5543; 0.3333 0.3333 0.6630; 0.6667 0.6667 0.7722"}}, "run_times": ["r²SCAN+rVV10 relaxation in VASP, 3 runs (2 atoms): 38 to 73 s each on 8 vCPUs (AMD EPYC).", "r²SCAN+rVV10 relaxation in VASP (12 atoms): 634 s on 16 vCPUs (AMD EPYC).", "r²SCAN+rVV10 single point and bands in VASP (12 atoms): 150 s on 32 vCPUs (Intel Xeon).", "rev-vdW-DF2 relaxation in VASP, 2 runs (2 atoms): 42 to 56 s each on 8 vCPUs (AMD EPYC).", "rev-vdW-DF2 relaxation in VASP (12 atoms): 401 s on 16 vCPUs (AMD EPYC).", "rev-vdW-DF2 single point and bands in VASP (12 atoms): 163 s on 16 vCPUs (AMD EPYC).", "rev-vdW-DF2 single point and bands with spin–orbit coupling in VASP (12 atoms): 840 s on 32 vCPUs (Intel Xeon).", "optB86b-vdW relaxation in VASP, 2 runs (2 atoms): 42 to 58 s each on 8 vCPUs (AMD EPYC).", "optB86b-vdW relaxation in VASP (12 atoms): 331 s on 16 vCPUs (AMD EPYC).", "optB86b-vdW single point and bands in VASP (12 atoms): 153 s on 16 vCPUs (AMD EPYC).", "LDA relaxation in VASP, 2 runs (2 atoms): 17 to 36 s each on 8 vCPUs (AMD EPYC).", "LDA relaxation in VASP (12 atoms): 253 s on 16 vCPUs (AMD EPYC).", "LDA single point and bands in VASP (12 atoms): 88 s on 16 vCPUs (AMD EPYC).", "r²SCAN+rVV10 single points with spin in VASP (12 atoms): 597 s on 16 vCPUs (AMD EPYC).", "r²SCAN+rVV10 single points of the layers, together and alone, in VASP (12 atoms): 601 s on 16 vCPUs (AMD EPYC).", "HSE06-D3(BJ) single point in VASP (12 atoms): 389 s on 32 vCPUs (AMD EPYC)."]}